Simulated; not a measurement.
{"formula": "Ni2PtAl", "space_group": "I-4m2", "property": "optical response and colour of a metal", "method": {"name": "r²SCAN", "program": "dft", "known_error": "In our tests on 21 metals, its reflectance near 633 nm missed the measured one by 4 percentage points in the median, but by 19 to 28 in copper, TiN and AuAl₂, and in an earlier test by 38 in VN."}, "notes": ["The spectrum is that of independent particles, without local fields or spin–orbit coupling. The free electrons' damping isn't calculated, but taken as 0.1 eV. The transitions between bands are smeared by 0.1 eV, and their lifetimes, which would smooth peaks and dips, are left out.", "A reflectance is a flat surface's at normal incidence, and the colour is that of its mirror reflection in daylight. They and ε are means over polarisations. The film is free-standing and has that mean ε, and the sunlight is AM1.5G. The sphere is far smaller than the wavelength, and a value for a range is a mean over photon energy.", "These are the figures of the magnetic order that is given, and can change much with that order. The plasma energy and colour can be far off if the moments are false.", "The lowest plasmon is taken as the first energy at which ε₁ rises through zero with an ε₂ under 2, or under 5 if that zero is sharp. The strongest peak of energy loss can lie far higher. Over 8 eV ε₁ often grazes zero, so the plasmon can be many eV wide, and another zero could have counted. Its energy hasn't been tested against measurement.", "The remaining notes are on the crystal's structure and ground state.", "r²SCAN can give a metal moments that are too large, or that the real one lacks, and can choose the wrong order."], "values": {"unscreened_plasma_energy_of_free_electrons_eV": 5.26, "least_unscreened_plasma_energy_over_polarisations_eV": 4.63, "polarisation_of_plasmon_and_onset": "along c", "lowest_plasmon_eV": 18.68, "interband_onset_eV": null, "reflectance_percent": {"450 nm": 59, "550 nm": 63, "633 nm": 65, "650 nm": 65}, "permittivity_at_633_nm": {"ε1": -9.3, "ε2": 27}, "interband_ε2": {"0.5 eV": 32, "0.75 eV": 37, "1 eV": 33, "1.25 eV": 33, "1.5 eV": 30, "2 eV": 26, "3 eV": 11, "5 eV": 6.0}, "plasmonic_quality_−ε1/ε2_at_633_nm": 0.34, "colour_CIELAB": {"L*": 84, "a*": 0, "b*": 4, "C*": 4}, "sunlight_absorbed_by_an_opaque_piece_percent": 36, "daylight_through_a_10_nm_film_percent": 20, "width_of_hyperbolic_range_eV": 0.0, "absorption_of_a_small_sphere_in_water_um2_per_um3": {"400 to 700 nm": 16, "700 to 1350 nm": 4.3}, "mean_interband_ε2_from_800_to_2500_nm": 34}, "structure": {"cell": {"a": 3.744, "c": 7.078}, "sites": [["Ni", "2a", 0, 0, 0], ["Ni", "2c", 0, 0.5, 0.25], ["Pt", "2b", 0, 0, 0.5], ["Al", "2d", 0, 0.5, 0.75]], "relaxed_in": "r²SCAN", "starting_structure": "a calculated one from the Alexandria database"}, "ground_state": {"method": "r²SCAN", "program": "dft", "energy_above_hull_meV_per_atom": 47, "magnetic_order": "ferromagnetic"}, "notes_on_the_results": {"notes": ["The free electrons' plasma energy is 5.26 eV (4.6 across c and 6.3 along c). The plasmon is given for light polarised along c, where the crystal conducts best. That polarisation's ε₁ first rises through zero at 5.30 eV, but with an ε₂ of 4.9 that is too damped to count as a plasmon. With such a loss a zero counts only if its width is under a fifth of its energy, and this one's width is 1.87 eV. The lowest zero that is sharp, or has little loss, is the plasmon at 18.68 eV.", "Up to 8 eV, the mean ε₂ of the transitions between bands has a local peak of 6.8 at 7.0 eV. For light polarised along c, the ε₂ of the transitions between bands is already over 1 at 0.3 eV, the lowest energy that is looked at, so no onset is given. A clear window, in which it stays under 1 just above the plasmon, is looked for only where the plasmon lies under 5 eV.", "At 633 nm, depending on the polarisation, it reflects 67% across c and 62% along c, a contrast of 4 points by the unrounded values.", "The absorption of a small sphere of it in water has no strong, clear peak between 0.5 and 5 eV, but rises to 69 μm² per μm³ by 5 eV. The sphere's plasmon needs ε₁ near −3.5 and a small ε₂.", "From 0.93 eV to 1.23 eV, ε₁ is negative for one polarisation and positive for another, and that is the widest of several such stretches. But to count as hyperbolic it has to be larger in size than ε₂ in both, and no such range is 0.05 eV wide. Within that stretch it comes nearest at 1.08 eV, where ε is 2.9 + 41i across c and −17 + 24i along c.", "The remaining notes are on the crystal's structure and ground state.", "The crystal lies 47 meV per atom above another structure of this formula, one built by analogy with a form of Ni₂PtGa, in space group P4/mmm."]}, "run_times": {"this_property": ["r²SCAN single point with independent-particle optics (4 atoms, 4,800 k-points, 62 bands, k·p interpolation between the k-points, spin-polarised): 2.7 min on 4 vCPUs (AMD EPYC)."]}}